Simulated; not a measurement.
{"title": "HF breaking the Si–Si back bond of (*Si)₂SiF₂, on Si(100)-(2×1), with one H on each dimer atom (after 1 HF)", "sort": "cleavage of a back bond", "process": "chemical etching, by neutral molecules or atoms in a vacuum, with no ions, light or solvent", "equation": "(*Si)₂SiF₂ + HF(g) → (*Si)SiF₃ + *SiH", "notation": "A star marks an atom that is bound to the rest of the solid, a dot a dangling bond, and (g) one molecule or atom in the gas.", "surface": "Si(100)-(2×1), with one H on each dimer atom. On the reacting Si atom, F took the place of H. The surface had already been through (*Si)₂(*SiH)SiF + HF(g) → (*Si)₂SiF₂ + *SiH₂. Each earlier step gave the lowest such product that a search found, whatever its barrier.", "molecules": ["HF, hydrogen fluoride"], "series": [{"series": "A molecule breaks one of a surface atom's bonds (the proton's relay: none; the surface: Si(100)-(2×1), with one H on each dimer atom; the site: 1; the bond: to *Si (a back bond); the atom's end groups: F₂; the atom's bonds to the solid: 2; the earlier steps: 1 × HF)", "what_changes": "the etchant", "here": "HF"}, {"series": "A molecule breaks one of a surface atom's bonds (the etchant: HF; the surface: Si(100)-(2×1), with one H on each dimer atom; the site: 1; the bond: to *Si (a back bond); the atom's end groups: F₂; the atom's bonds to the solid: 2; the earlier steps: 1 × HF)", "what_changes": "the proton's relay", "here": "none"}, {"series": "A molecule breaks one of a surface atom's bonds (the etchant: HF; the proton's relay: none; the atom's end groups: F₂; the atom's bonds to the solid: 2; the earlier steps: 1 × HF; the kind of bond: one to the solid)", "what_changes": "the surface and its site, and where an atom has unlike bonds the one that breaks", "here": "Si(100)-(2×1), with one H on each dimer atom; site 1; (*Si)₂SiF₂; bond to *Si (a back bond)"}, {"series": "A molecule breaks one of a surface atom's bonds (the etchant: HF; the proton's relay: none; the surface: Si(100)-(2×1), with one H on each dimer atom; the site: 1; the atom's end groups at first: F; the kind of bond: one to the solid; the earlier steps' gas: HF)", "what_changes": "the number of earlier steps on that atom, and where an atom has unlike bonds the one that breaks", "here": "1, (*Si)₂SiF₂, bond to *Si (a back bond)"}, {"series": "A molecule breaks one of a surface atom's bonds (the etchant: HX; the proton's relay: none; the surface: Si(100)-(2×1), with one H on each dimer atom; the site: 1; the bond: to *Si (a back bond); the atom's end groups: X₂; the atom's bonds to the solid: 2; the earlier steps: 1 × HX)", "what_changes": "the halogen X", "here": "F"}], "method": {"slab": "The slab was cut from the bulk crystal, with 7 atomic layers and an H-capped back. The lowest 2 layers and their H are held. For this record DFT relaxed all but the 32 held atoms of the slab's 82 (Si₅₆H₂₄F₂), in a periodic cell of 10.87 by 10.87 Å at 90° (1.18 nm²) that is 25 Å high.", "dft": "Plane-wave PAW DFT, with a cutoff of 570 eV (around which the plane waves fade out), a 2×2 mesh of k-points shifted from Γ by 0.5 and 0.5 of a step, Gaussian smearing of 0.01 eV and a dipole correction. Each gas is one molecule in a box, at the same cutoff. Structures were converged on r²SCAN+rVV10's own forces, to 0.03 eV/Å unless a doubt says otherwise, by our optimiser, in which a learned potential only chooses the next point. Each energy is then a single point with a search for lower electronic states, magnetic ones included. The values in HSE06-D3(BJ), rev-vdW-DF2, RPBE and ωB97M-V are such single points on r²SCAN+rVV10's structures, and not those methods' own minima or saddles. RPBE has no dispersion term, so can put a state that dispersion binds, as it does a large adsorbed molecule, far too high.", "search": "Paths were searched with the potential PET-MAD (PET-MAD-S 1.6, learned from r²SCAN without spin), with D3(BJ) added. From 2 choices of reacting atoms it relaxed 96 poses with the bonds half made, tried to climb from 2 of them to saddles, and drove the bonds from 10 other starts, and found 8 paths, repeats included. 2 of the lowest paths were then tried in DFT. The record gives one that runs downhill from the gas if there is one, and otherwise the lowest, preferring those without side reactions. Each saddle has a negative curvature in DFT, and was followed down on both sides. A lower path, or another reaction altogether, may exist. Any barrier between the gas and the path's start wasn't searched for in DFT. Beside those counts, a second search from 22 new starts, with another learned potential, offered DFT one further path. The path that is given came from it. The lowest product was also sought by a second search, from new starts.", "clusters": "A value “on a cluster” is the slab's in ωB97M-V, plus the named method's less ωB97M-V's on H13F3Si6, which is cut from each structure around the reacting atoms, with H on its 11 cut bonds. A gas is its own cluster. Those runs are the DFT code's, all-electron and scalar-relativistic, with the functionals in x2c-TZVPPall with added diffuse functions, and with no counterpoise correction. CCSD(T) is on restricted Hartree–Fock orbitals, with a frozen core and frozen natural orbitals, in x2c-TZVPPall, and MP2 adds the step to x2c-QZVPPall with diffuse functions, without extrapolating. Whatever the cluster leaves out, such as most of a molecule's binding by dispersion, stays the hybrid's. As a test of the cut, the change from r²SCAN+rVV10 to ωB97M-V in the barrier differs by 0.01 eV between cluster and slab, or 1% of that value.", "zero_point_terms": "They are harmonic, from the vibrations of 11 atoms at and around the reacting bonds, with all the others held.", "warnings": "The optimiser's points go through the program's interface for dynamics, which can warn of a trajectory's energy whenever the search jumps to an unrelated structure. A real change of electronic state at a given structure shows against its single point, and is then listed as a doubt."}, "known_errors": ["Where 17 saddles from the same search were set against experiments, mostly for small molecules on silicon and metals, r²SCAN+rVV10's energy from the gas was off by 0.38 eV on average (70% of their mean size), and too low in 16. Against seven measured activation energies of eliminations from silanes, halodisilanes and germanes in the gas, r²SCAN+rVV10 with zero-point terms was off by 0.18 eV on average (8%), and missed our mark on the changes between like reactions (0.28 eV off, or about 100% of their mean size). On those molecules ωB97M-V (7%) and CCSD(T) (5%) met our marks. The highest step of one atom's removal didn't predict the measured activation energies of eight whole etches of Si and SiO₂, and missed our mark. Three of those, all by halogens or their atoms, had a stage for which no path to a stable product was found, and the other five were off by 0.8 eV on average (about 80%).", "In a random 44 steps with a whole barrier, a harder search from another seed moved that by a mean 0.04 eV (3%), and lowered no highest saddle by over 0.05 eV, but in two it found only a barrier 0.3 or 0.5 eV (5 or 48%) higher. Of eight with a partial or stray path, it lowered one by 1.05 eV (75% of those barriers' mean). Of 11 with no barrier, it gave a saddle in one. ", "Energies are electronic ones, extrapolated to no smearing, with no zero-point, thermal or entropy terms and no spin–orbit coupling. They hold for this slab and coverage, and the slab's size wasn't varied for this case.", "A surface that earlier steps prepared may not be in its lowest form. "], "doubts": ["This is the flat monohydride, whereas a wafer that was last cleaned in HF is rougher and richer in H."], "reacting_bonds": {"mechanism_searched": "The reacting Si atom gains F, and the Si atom from which it parts gains H.", "site_and_mechanism": "directly", "bonds_to_form": ["Si49–F83", "Si48–H84"], "bonds_to_break": ["F83–H84", "Si49–Si48"]}, "outcome": "One saddle was found on the path.", "values": [{"quantity": "barrier", "definition": "The energy of the saddle less that of the adsorbed complex. The path itself starts 0.13 eV above the latter, and no barrier between those two was calculated.", "eV": {"r²SCAN+rVV10": 1.44, "CCSD(T) on a cluster": 1.87, "HSE06-D3(BJ)": 1.65, "rev-vdW-DF2": 1.45, "RPBE": 1.53, "ωB97M-V": 1.73}, "agreement": "The slab's 4 methods with dispersion span 0.29 eV, or 20% of r²SCAN+rVV10's value.", "zero_point_term_to_add_eV": {"r²SCAN+rVV10": -0.14}}, {"quantity": "saddle's energy from the gas", "definition": "The energy of the saddle less that of the reactants apart. It's negative where the saddle lies below the gas's level.", "eV": {"r²SCAN+rVV10": 1.14, "CCSD(T) on a cluster": 1.6, "HSE06-D3(BJ)": 1.4, "rev-vdW-DF2": 1.2, "RPBE": 1.55, "ωB97M-V": 1.45}, "agreement": "The slab's 4 methods with dispersion agree on the sign, and span 0.31 eV, or 27% of r²SCAN+rVV10's value. RPBE, without dispersion, has the same sign as r²SCAN+rVV10.", "zero_point_term_to_add_eV": {"r²SCAN+rVV10": -0.07}}, {"quantity": "reverse barrier", "definition": "The energy of the saddle less that of the path's end.", "eV": {"r²SCAN+rVV10": 2.43, "CCSD(T) on a cluster": 2.88, "HSE06-D3(BJ)": 2.46, "rev-vdW-DF2": 2.3, "RPBE": 2.28, "ωB97M-V": 2.78}, "agreement": "The slab's 4 methods with dispersion span 0.48 eV, or 20% of r²SCAN+rVV10's value.", "zero_point_term_to_add_eV": {"r²SCAN+rVV10": -0.11}}, {"quantity": "adsorption energy", "definition": "The energy of the adsorbed complex less that of the reactants apart. It's negative where the gas binds, before it reacts. Only places near the reacting sites were searched.", "eV": {"r²SCAN+rVV10": -0.3, "CCSD(T) on a cluster": -0.26, "HSE06-D3(BJ)": -0.25, "rev-vdW-DF2": -0.25, "RPBE": 0.02, "ωB97M-V": -0.28}, "agreement": "The slab's 4 methods with dispersion agree on the sign, and span 0.05 eV, or 17% of r²SCAN+rVV10's value.", "zero_point_term_to_add_eV": {"r²SCAN+rVV10": 0.06}}, {"quantity": "reaction energy", "definition": "The energy of the path's end less that of the reactants apart. It's negative where the step releases energy. The product is the minimum in which this path ends, and may not be the lowest.", "eV": {"r²SCAN+rVV10": -1.29, "CCSD(T) on a cluster": -1.27, "HSE06-D3(BJ)": -1.06, "rev-vdW-DF2": -1.11, "RPBE": -0.74, "ωB97M-V": -1.32}, "agreement": "The slab's 4 methods with dispersion agree on the sign, and span 0.26 eV, or 20% of r²SCAN+rVV10's value. RPBE, without dispersion, has the same sign as r²SCAN+rVV10.", "zero_point_term_to_add_eV": {"r²SCAN+rVV10": 0.03}}], "rate_constants": {"about": "log₁₀ of rates in s⁻¹ over one saddle at one site, by harmonic transition-state theory. Each takes its method's energies, and r²SCAN+rVV10's quantum vibrations of the atoms that the zero-point terms cover, with those under 50 cm⁻¹ raised to that. The spread is that of the methods with dispersion. It isn't the whole error, since tunnelling, other paths, anharmonic motion and the other atoms' entropy are left out. None is given where a barrier is too low for the theory, or from a molecule that the method binds by under 3kT. They haven't been checked against measurements, and aren't rates of growth or etching.", "tables": [{"of": "From the gas over the saddle. It's for a free site and an ideal gas at 1 Torr, and holds while adsorbed molecules mostly desorb again. None is given where they would mostly fill the site.", "rates": [{"celsius": 25, "log10_per_second": {"r²SCAN+rVV10": -14.9, "CCSD(T) on a cluster": -22.7, "HSE06-D3(BJ)": -19.4, "rev-vdW-DF2": -15.9, "RPBE": -21.8, "ωB97M-V": -20.2}, "spread_in_decades": 7.8}, {"celsius": 250, "log10_per_second": {"r²SCAN+rVV10": -7.3, "CCSD(T) on a cluster": -11.7, "HSE06-D3(BJ)": -9.8, "rev-vdW-DF2": -7.8, "RPBE": -11.2, "ωB97M-V": -10.3}, "spread_in_decades": 4.4}, {"celsius": 600, "log10_per_second": {"r²SCAN+rVV10": -3.1, "CCSD(T) on a cluster": -5.8, "HSE06-D3(BJ)": -4.6, "rev-vdW-DF2": -3.4, "RPBE": -5.5, "ωB97M-V": -4.9}, "spread_in_decades": 2.7}]}, {"of": "From the adsorbed complex over the saddle. The molecule can desorb instead, so this doesn't rank gases by how readily they react.", "rates": [{"celsius": 25, "log10_per_second": {"r²SCAN+rVV10": -10.1, "CCSD(T) on a cluster": -17.2, "HSE06-D3(BJ)": -13.5, "rev-vdW-DF2": -10.1, "RPBE": null, "ωB97M-V": -14.9}, "spread_in_decades": 7.1}, {"celsius": 250, "log10_per_second": {"r²SCAN+rVV10": -0.6, "CCSD(T) on a cluster": -4.7, "HSE06-D3(BJ)": -2.6, "rev-vdW-DF2": -0.6, "RPBE": null, "ωB97M-V": -3.4}, "spread_in_decades": 4.1}, {"celsius": 600, "log10_per_second": {"r²SCAN+rVV10": 4.4, "CCSD(T) on a cluster": null, "HSE06-D3(BJ)": null, "rev-vdW-DF2": null, "RPBE": null, "ωB97M-V": null}}]}, {"of": "Backwards from the path's end over the saddle.", "rates": [{"celsius": 25, "log10_per_second": {"r²SCAN+rVV10": -26.7, "CCSD(T) on a cluster": -34.2, "HSE06-D3(BJ)": -27.2, "rev-vdW-DF2": -24.5, "RPBE": -24.2, "ωB97M-V": -32.5}, "spread_in_decades": 9.7}, {"celsius": 250, "log10_per_second": {"r²SCAN+rVV10": -9.6, "CCSD(T) on a cluster": -13.9, "HSE06-D3(BJ)": -9.9, "rev-vdW-DF2": -8.4, "RPBE": -8.2, "ωB97M-V": -12.9}, "spread_in_decades": 5.5}, {"celsius": 600, "log10_per_second": {"r²SCAN+rVV10": -0.5, "CCSD(T) on a cluster": -3.1, "HSE06-D3(BJ)": -0.7, "rev-vdW-DF2": 0.2, "RPBE": 0.4, "ωB97M-V": -2.5}, "spread_in_decades": 3.3}]}]}, "notes": ["A separate search over sites and conformers found no product of this equation alone that lies more than 0.05 eV below this path's."], "states": {"about": "All of these are r²SCAN+rVV10's, unless a key names another method. An atom's number is its place in the cell, and a bonded neighbour is any atom within about 1.3 times the sum of the covalent radii, which at a saddle can be a mere contact. Energies count from the surface before the step, with any arriving gas far away. An imaginary wavenumber is from DFT's curvature along a direction that the optimiser's model gave, so its size is a lower limit. Stiff vibrations are the harmonic ones above 1300 cm⁻¹, of the atoms around the reacting bonds alone. Bader's charges are left out where their basins were doubtful, and on a slab with covalent bonds between like atoms, where their signs can mislead. Löwdin's are on another scale, and are too positive by the electrons that their orbitals miss, as their mean shows. A slab's gap and edges are those of the whole thin slab at its k-points, surface states and underside included, so they aren't the material's own. Those points omit Γ, so they can overstate even the slab's gap, and serve only to compare states. Where a molecule has no bound empty level, its LUMO is a state of its box. The dipole is the whole cell's, and is positive where its positive end is on top.", "in_order": [{"state": "the surface before the step", "is": "a minimum", "lengths_Å": {"Si49–Si48": 2.34}, "stiff_vibrations_per_cm": [2166], "bonded_neighbours_Å": {"Si48": "Si49 2.34, Si36 2.35, Si56 2.36, Si33 2.37", "Si49": "F81 1.60, F80 1.61, Si48 2.34, Si41 2.34"}, "loewdin_charges_e": {"Si48": -0.07, "Si49": 1.23, "mean of all atoms": 0.04}, "gap_eV": {"r²SCAN+rVV10": 1.71, "HSE06-D3(BJ)": 2.15}, "band_edges_from_the_vacuum_eV": {"r²SCAN+rVV10": {"highest_filled": -5.43, "lowest_empty": -3.72}, "HSE06-D3(BJ)": {"highest_filled": -5.69, "lowest_empty": -3.54}}, "dipole_e_Å": -0.1}, {"state": "the arriving gas", "is": "a molecule of HF", "lengths_Å": {"F83–H84": 0.92}, "stiff_vibrations_per_cm": [4095], "bonded_neighbours_Å": {"F83": "H84 0.92", "H84": "F83 0.92"}, "loewdin_charges_e": {"F83": -0.46, "H84": 0.53, "mean of all atoms": 0.04}, "homo_lumo_gap_eV": {"r²SCAN+rVV10": 9.73, "HSE06-D3(BJ)": 10.74}}, {"state": "the adsorbed complex", "is": "a minimum off the path, the lowest that was found with the gas whole, which may lie at another site", "energy_eV": -0.3, "lengths_Å": {"F83–H84": 0.93, "H84–F80": 1.72, "F83–F80": 2.61}, "stiff_vibrations_per_cm": [2167, 3826], "bonded_neighbours_Å": {"F80": "Si49 1.63", "F83": "H84 0.93", "H84": "F83 0.93"}, "loewdin_charges_e": {"F80": -0.47, "F83": -0.47, "H84": 0.49, "mean of all atoms": 0.04}, "gap_eV": {"r²SCAN+rVV10": 1.71, "HSE06-D3(BJ)": 2.15}, "dipole_e_Å": -0.17}, {"state": "the path's start", "is": "a minimum", "energy_eV": -0.18, "lengths_Å": {"Si49–F83": 3.33, "Si48–H84": 3.25, "F83–H84": 0.93, "Si49–Si48": 2.35}}, {"state": "the saddle", "is": "a saddle", "energy_eV": 1.14, "lengths_Å": {"Si49–F83": 1.85, "Si48–H84": 1.81, "F83–H84": 1.15, "Si49–Si48": 2.72}, "angles_deg": {"H84–F83–Si49": 81, "Si48–Si49–F83": 76, "F83–H84–Si48": 155, "Si49–Si48–H84": 48}, "imaginary_wavenumber_per_cm": 820, "stiff_vibrations_per_cm": [2160], "bonded_neighbours_Å": {"Si48": "H84 1.81, Si36 2.35, Si33 2.38, Si56 2.40, Si49 2.72", "Si49": "F80 1.60, F81 1.61, F83 1.85, Si41 2.38, Si48 2.72", "F83": "H84 1.15, Si49 1.85", "H84": "F83 1.15, Si48 1.81"}, "loewdin_charges_e": {"Si48": -0.12, "Si49": 1.41, "F83": -0.39, "H84": 0.31, "mean of all atoms": 0.04}, "gap_eV": {"r²SCAN+rVV10": 1.54, "HSE06-D3(BJ)": 1.96}, "dipole_e_Å": -0.17}, {"state": "the path's end", "is": "a minimum", "energy_eV": -1.29, "lengths_Å": {"Si49–F83": 1.58, "Si48–H84": 1.49, "F83–H84": 2.78, "Si49–Si48": 3.71}, "stiff_vibrations_per_cm": [2155, 2170], "bonded_neighbours_Å": {"Si48": "H84 1.49, Si36 2.32, Si56 2.34, Si33 2.37", "Si49": "F83 1.58, F81 1.59, F80 1.59, Si41 2.33", "F83": "Si49 1.58", "H84": "Si48 1.49"}, "loewdin_charges_e": {"Si48": 0.16, "Si49": 1.66, "F83": -0.47, "H84": -0.1, "mean of all atoms": 0.04}, "gap_eV": {"r²SCAN+rVV10": 1.81, "HSE06-D3(BJ)": 2.25}, "dipole_e_Å": -0.16}]}, "structures": {"about": "Positions in Å of the reacting groups and the atoms that hold them, with the vacuum along +z. The minima and saddles are r²SCAN+rVV10's. The slab is periodic in its plane, so two bonded atoms may be printed a cell apart.", "the path's start": "Si33 -0.04 5.44 12.46; Si36 2.76 2.76 12.31; Si41 4.16 6.77 13.70; Si48 1.37 4.02 13.74; Si49 2.62 5.57 15.00; Si56 0.52 2.16 14.92; F80 1.65 6.72 15.55; F81 3.23 4.92 16.32; F83 -0.26 5.01 16.57; H84 -0.16 4.08 16.60", "the saddle": "Si33 -0.02 5.45 12.49; Si36 2.77 2.75 12.31; Si41 4.14 6.77 13.71; Si48 1.45 4.06 13.74; Si49 2.85 5.69 15.41; Si56 0.48 2.17 14.88; F80 1.71 6.75 15.75; F81 3.98 5.84 16.55; F83 2.13 4.42 16.53; H84 1.68 4.05 15.53", "the path's end": "Si33 0.01 5.45 12.48; Si36 2.74 2.68 12.22; Si41 4.16 6.88 13.78; Si48 1.41 3.93 13.65; Si49 2.91 6.61 15.73; Si56 0.52 2.20 14.95; F80 1.35 6.30 15.67; F81 2.94 8.06 16.39; F83 3.51 5.63 16.81; H84 2.48 4.60 14.44"}, "run_times": ["r²SCAN+rVV10 relaxation, with the learned potential PET-MAD choosing the steps, 9 runs (80 to 84 atoms): 23 to 94 s each on 16 vCPUs (AMD EPYC, Intel Xeon).", "r²SCAN+rVV10 single point, with a search for lower electronic states, 12 runs (80 to 84 atoms): 44 to 274 s each on 16 vCPUs (AMD EPYC, Intel Xeon).", "search for the lowest product with the learned potential PET-MAD and D3(BJ), 2 runs (82 to 84 atoms): 173 to 248 s each on 16 vCPUs (AMD EPYC, Intel Xeon).", "r²SCAN+rVV10 relaxation of a molecule in the DFT code, with the learned potential PET-MAD choosing the steps (2 atoms): 11 s on 8 vCPUs (AMD EPYC).", "r²SCAN+rVV10 single point of a molecule in the DFT code, with a search for lower electronic states (2 atoms): 17 s on 8 vCPUs (AMD EPYC).", "relaxations with the learned potential PET-MAD and D3(BJ) (82 atoms): 130 s on 8 vCPUs (AMD EPYC).", "search for the step's paths with the learned potential PET-MAD and D3(BJ) (84 atoms): 664 s on 16 vCPUs (AMD EPYC).", "starts for a second search with the learned potential PET-MAD and D3(BJ) (84 atoms): 182 s on 8 vCPUs (AMD EPYC).", "searches for saddles and their ends with a learned potential, and not DFT (84 atoms): 8 s on one shared H100.", "single points on a second search's paths with the learned potential PET-MAD and D3(BJ) (84 atoms): 22 s on 4 vCPUs (AMD EPYC).", "r²SCAN+rVV10 search for saddles and their ends in the DFT code, with the learned potential PET-MAD choosing the steps (84 atoms): 567 s on 16 vCPUs (AMD EPYC).", "first guesses at the step's saddles with the learned potential PET-MAD and D3(BJ) (84 atoms): 258 s on 16 vCPUs (AMD EPYC).", "relaxations with a learned potential, and not DFT (84 atoms): 34 s on one shared H100.", "checks of the proposed structures with the learned potential PET-MAD and D3(BJ) (84 atoms): 19 s on 8 vCPUs (AMD EPYC).", "rev-vdW-DF2 single point of a molecule in the DFT code, with a search for lower electronic states (2 atoms): 9 s on 8 vCPUs (AMD EPYC).", "RPBE single point of a molecule in the DFT code, with a search for lower electronic states (2 atoms): 6 s on 8 vCPUs (AMD EPYC).", "HSE06-D3(BJ) single point of a molecule in the DFT code, with a search for lower electronic states (2 atoms): 12 s on 8 vCPUs (AMD EPYC).", "ωB97M-V single point of a molecule in the DFT code, with a search for lower electronic states (2 atoms): 30 s on 8 vCPUs (AMD EPYC).", "rev-vdW-DF2 single point, with a search for lower electronic states (82 atoms): 33 s on 16 vCPUs (AMD EPYC).", "RPBE single point, with a search for lower electronic states (82 atoms): 25 s on 16 vCPUs (AMD EPYC).", "HSE06-D3(BJ) single point, with a search for lower electronic states (82 atoms): 17 s on one H200.", "ωB97M-V single point, with a search for lower electronic states (82 atoms): 39 s on one H200.", "rev-vdW-DF2 single points on 3 structures in the DFT code, with a search for lower electronic states (84 atoms): 196 s on 16 vCPUs (AMD EPYC).", "RPBE single points on 3 structures in the DFT code, with a search for lower electronic states (84 atoms): 143 s on 16 vCPUs (AMD EPYC).", "HSE06-D3(BJ) single points on 3 structures in the DFT code, with a search for lower electronic states (84 atoms): 44 s on one H200.", "ωB97M-V single points on 3 structures in the DFT code, with a search for lower electronic states (84 atoms): 112 s on one H200.", "r²SCAN+rVV10 force constants by finite differences in the DFT code, 4 runs (82 to 84 atoms): 426 to 1,161 s each on 16 vCPUs (AMD EPYC, Intel Xeon).", "r²SCAN+rVV10 force constants by finite differences in the DFT code (2 atoms): 25 s on 8 vCPUs (AMD EPYC).", "single points of a molecule or a capped cluster in HSE06-D3(BJ), ωB97M-V, r²SCAN+rVV10, in a triple-zeta basis, in the DFT code, 5 runs (2 to 22 atoms): 3 to 31 s each on 8 vCPUs (AMD EPYC).", "CCSD(T) of a molecule or a capped cluster in a triple-zeta basis, with MP2 in a quadruple-zeta one, in the DFT code, 4 runs (20 to 22 atoms): 167 to 264 s each on 16 vCPUs (AMD EPYC, Intel Xeon).", "CCSD(T) of a molecule or a capped cluster in a triple-zeta basis, with MP2 in a quadruple-zeta one, in the DFT code (2 atoms): 4 s on 8 vCPUs (AMD EPYC)."]}